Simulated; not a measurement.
{"formula": "ScRhInAl4", "space_group": "P4/mmm", "property": "electric field gradients and quadrupole couplings", "method": {"name": "r²SCAN", "program": "dft", "known_error": "In our tests on 74 crystals, 83 quadrupole couplings of various elements lay typically 10% from the measured ones, and within 25% four times in five, though small ones can be far off."}, "notes": ["The gradients are for atoms at rest. Vzz is the tensor's principal value of largest size. A coupling is the size of eQVzz/h, for the isotope's tabulated quadrupole moment Q (Stone, IAEA, INDC(NDS)-0833, 2021).", "Spin–orbit coupling is left out, which can move the gradients at and beside In. In our tests it moved some heavy elements' by next to nothing, and Bi's in Bi₂Se₃ by over half."], "caution": "Some of these results are doubtful; see the notes after them.", "structure": {"cell": {"a": 4.271, "c": 6.812}, "sites": [["Sc", "1a", 0, 0, 0], ["Rh", "1b", 0, 0, 0.5], ["In", "1c", 0.5, 0.5, 0], ["Al", "4i", 0, 0.5, 0.3042]], "relaxed_in": "r²SCAN", "starting_structure": "a calculated one from the Open Quantum Materials Database"}, "values": {"sites": {"Sc": {"Vzz_1e21_V_per_m2": -0.88, "asymmetry": 0.0, "isotope": "45Sc", "quadrupole_coupling_size_MHz": 4.68, "highest_NQR_line_MHz": 1.0}, "Rh": {"Vzz_1e21_V_per_m2": 0.93, "asymmetry": 0.0}, "In": {"Vzz_1e21_V_per_m2": 5.65, "asymmetry": 0.0, "isotope": "115In", "quadrupole_coupling_size_MHz": 106, "highest_NQR_line_MHz": 17.6}, "Al": {"Vzz_1e21_V_per_m2": 4.18, "asymmetry": 0.59, "Vzz_axis": "at right angles to c", "isotope": "27Al", "quadrupole_coupling_size_MHz": 14.8, "highest_NQR_line_MHz": 4.2}}}, "ground_state": {"method": "r²SCAN", "program": "dft", "energy_above_hull_meV_per_atom": 30, "magnetic_order": "none"}, "notes_on_the_results": {"notes": ["By Löwdin's projections, Al's p orbital along the axis of Vzz holds 0.55 electrons, and the two across it 0.79 each on average. These counts move charge from anions to cations, so they compare only between sites with like neighbours, and to about 0.03 electron. In our tests such counts followed large changes of a gradient, but not always those of about 10%.", "At Sc, Rh and In, a coarser mesh of k-points may change the gradient by up to a quarter, or by 0.04 × 10²¹ V/m² where it is small."]}, "run_times": {"this_property": ["r²SCAN single point with electric field gradients (7 atoms, 3,136 k-points): 7 s on 16 vCPUs (AMD EPYC).", "r²SCAN single point with electric field gradients (7 atoms, 1,452 k-points): 22 s on 4 vCPUs (Intel Xeon).", "r²SCAN single point (7 atoms, 640 k-points): 15 s on 4 vCPUs (Intel Xeon).", "Together these used 4.3 vCPU-minutes."]}}